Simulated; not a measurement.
{"formula": "Mg8Ir2Pd", "space_group": "Immm", "property": "Mössbauer parameters", "of": {"nucleus": "193Ir"}, "method": {"name": "r²SCAN", "program": "dft", "known_error": "These runs use's own PAW data, which differ from the ground state's."}, "notes": ["Spin–orbit coupling is left out, which can move the gradients at and beside Ir. In our tests it moved some heavy elements' by next to nothing, and Bi's in Bi₂Se₃ by over half."], "caution": "The crystal's structure or ground state is in some doubt; see the notes after the results.", "values": {"sites": {"Ir": {"isomer_shift_mm_per_s": 1.08, "quadrupole_splitting_mm_per_s": -0.8, "Vzz_1e21_V_per_m2": -4.92, "asymmetry": 0.6, "Vzz_axis": "along c"}}}, "structure": {"cell": {"a": 4.377, "b": 7.052, "c": 12.696}, "sites": [["Mg", "4g", 0, 0.3072, 0], ["Mg", "4i", 0, 0, 0.1526], ["Mg", "8l", 0, 0.2192, 0.3419], ["Ir", "4j", 0.5, 0, 0.311], ["Pd", "2b", 0, 0.5, 0.5]], "relaxed_in": "r²SCAN", "starting_structure": "a calculated one from the Alexandria database"}, "ground_state": {"method": "r²SCAN", "program": "dft", "energy_above_hull_meV_per_atom": 43, "magnetic_order": "none"}, "notes_on_the_results": {"notes": ["The parameters are for atoms at rest. Velocities are for the γ ray of 73 keV. The splitting has the sign of eQVzz, for the ground level's tabulated quadrupole moment Q of +751 mb (Stone, IAEA, INDC(NDS)-0833, 2021).", "By Löwdin's projections in the DFT code, Ir's d orbitals hold 8.86 electrons, and dxy + dx²−y² − (dxz + dyz)/2 − dz² is −0.01, with z along the axis of Vzz. These counts move charge from anions to cations, so they compare only between sites with like neighbours, and to about 0.03 electron. A positive imbalance makes Vzz more positive, but uneven p orbitals, which aren't counted, often outweigh it.", "The isomer shift is against Ir metal, from the density at the nucleus by a straight line that is fitted to the measured shifts of 7 sites. So few sites make the known error itself unsure, and five of them are complex ions, which we calculated in salts of our own choice.", "The remaining notes are on the crystal's structure and ground state.", "The crystal's relaxation moved far from the starting structure.", "The crystal's relaxation began in space group C2/m with 11 atoms in the primitive cell, and ended within 0.03 Å of the higher symmetry of space group Immm."]}, "run_times": {"this_property": ["r²SCAN single point with electric field gradients (11 atoms, 1,080 k-points): 46 s on 4 vCPUs (Intel Xeon).", "r²SCAN single point with electric field gradients on a coarser k-mesh as a check (11 atoms, 480 k-points): 51 s on 4 vCPUs (Intel Xeon).", "r²SCAN single point (11 atoms, 480 k-points): 37 s on 4 vCPUs (AMD EPYC).", "Together these used 8.9 vCPU-minutes."]}}